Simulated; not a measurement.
{"step": "CuH* → Cu* + H*", "face": "η₂-CuAl(001)", "about": "Part of a network of reactions for the thermal atomic layer deposition of CuAl on itself. The slab was cut from the crystal at rev-vdW-DF2's lattice (a = 12.064, b = 4.085, c = 6.914 Å), and is 11.3 Å thick, with its lowest 70% of atoms held and Al and Cu outermost. That cell is monoclinic, with β = 124.9°. In rev-vdW-DF2 it had the lowest surface energy of 43 endings of 6 low-index faces that aren't polar, each in its smallest cell, at chemical potentials midway between those of the film's equilibria with its two neighbouring solids. In rev-vdW-DF2's tests of this slab with Cl, CO and an adatom, a finer k-mesh than the energies' moved an energy of adsorption by up to 0.02 eV (1.6%), a wider cell (where the site was the same) by 0.01 eV (1.1%), and more held layers by 0.05 eV (3.6%), where the percentages are of those energies' mean size. The film is taken to be this form of the crystal, though it may grow in another, or be amorphous.", "method": "Plane-wave PAW DFT in our DFT code. rev-vdW-DF2 made the structures and vibrations, from starts that learned potentials proposed, and r²SCAN+rVV10, optB88-vdW and RPBE are single points on those structures. optB88-vdW is close kin to rev-vdW-DF2, so their agreement shows little, and RPBE has no dispersion, so it binds large fragments too weakly. A star marks what is adsorbed. Each fragment is alone in its cell on a clean face, where a film that grows is crowded and rough. Energies are electronic, with no zero-point energy unless they say so. The slab is Al60Cu55, with its lowest 80 atoms held, in a cell of 1.23 nm² by 27.5 Å, with a dipole correction. Its k-mesh is 2×2 shifted for structures and 3×3 shifted for energies, which are extrapolated from a Gaussian smearing of 0.2 eV. Each energy had a search for lower electronic states. rev-vdW-DF2's also tested for a magnet, and the other methods have spin only where it found one. Wavenumbers are with the slab held still, so by the reduced mass the stretch of a bond to one of its atoms is too low, by up to about half where that atom is much the lighter. Reactants and products are each at their lowest found, and apart, from runs that aren't among those timed here. Atoms count as bonded within 1.22 times the sum of their covalent radii plus 0.1 Å, and hollows of different stacking aren't told apart.", "search": "The learned potential PET-MAD began 18 scans and 40 guesses with the bonds half made, and refined the lowest, which it also tried at 24 other places. Another learned potential climbed from 32 copies of the lowest tops. DFT tried 3 of the lowest paths, and a lower one may exist. Moves between sites and conformers are taken to be faster than the step. One calculator jumped between all these structures, which is the likely cause of any warning on its trajectory's energy.", "known_errors": ["Against 15 barriers of small molecules on Ru, Rh, Ir and NiAl, derived from measurements (three are those of functionals that match molecular beams, one of them RPBE), the mean absolute error was 0.41 eV (46% of the mean size) in rev-vdW-DF2, 0.50 (55%) in r²SCAN+rVV10, 0.35 (39%) in optB88-vdW and 0.16 (18%) in RPBE. On average rev-vdW-DF2 put the 7 from the gas 0.56 eV (77%) too low, the 5 splittings on the surface 0.29 eV (31%) too low and the 3 recombinations 0.28 eV (22%) too high. In rev-vdW-DF2, 29 differences between them of over 0.2 eV (0.87 on average) were 58% off, and 86% had the right sign. So rev-vdW-DF2 missed our pass mark (0.2 eV and 25%, with differences under 50% off and 85% right in sign). RPBE met it. Trends between faces are barely tested. No measured case had a halogen, a precursor or a large ligand, or was on Mo or a silicide.", "In all 26 whole reactions that were checked against tabulated enthalpies (of metal halides, carbonyls and RuO₄), all four methods put the way from the gaseous precursor to the film too far uphill, by a mean 1.6 to 1.9 eV a molecule (47% to 57% of the mean size). Their spread doesn't show this error, and how it's shared among the steps is unknown.", "A random 162 steps were searched again on PET-MAD alone, about three times as hard and from another seed. In rev-vdW-DF2 its top was over 0.1 eV lower (about 14% of a typical barrier) in 24, and that much higher in 11. Only 10 of the lower ones were converged saddles that lead to the products, and those were at most 0.5 eV lower.", "As a test of the program alone, VASP made r²SCAN+rVV10 single points on the same structures for 1099 steps of smaller fragments without spin. Its barriers differed from our DFT code's by a mean 0.004 eV (0.6% of their mean size), and by at most 0.03."], "outcome": "The top is a saddle that was converged on DFT's forces, with a negative curvature along its mode. DFT relaxations from its two sides gave the structures before and after it. Those could stop at 0.05 eV/Å, so either may be a shelf and no true minimum.", "top_above_the_reactants_eV": {"rev-vdW-DF2": 1.01, "r²SCAN+rVV10": 1.18, "optB88-vdW": 1.02, "RPBE": 1.05, "range": "0.17 eV, 16% of their mean size (0.17 eV without RPBE)"}, "reaction_energy_eV": {"rev-vdW-DF2": 0.53, "r²SCAN+rVV10": 0.74, "optB88-vdW": 0.46, "RPBE": 0.53, "range": "0.28 eV, 50% of their mean size (0.28 eV without RPBE)", "signs": "agree"}, "rates": {"about": "By transition-state theory, at kT/h over the highest in free energy of the top and the two sides, with no tunnelling, diffusion or count of equivalent paths. Where two fragments meet, a constant is per site, and is to be multiplied by both coverages. The adsorbate's atoms vibrate harmonically on a rigid slab, with imaginary modes and those under 50 cm⁻¹ raised to that, which understates the entropy of what is loosely bound.", "°C": [200, 300, 400], "forward": {"rev-vdW-DF2_zero_point_change_to_the_top_eV": -0.06, "rev-vdW-DF2_prefactor_over_the_top_at_300_°C_per_s": "1.5e+13", "log10_rate_constant_per_s": {"rev-vdW-DF2": [3.0, 4.8, 6.1], "r²SCAN+rVV10": [1.2, 3.4, 4.9], "optB88-vdW": [3.0, 4.8, 6.1], "RPBE": [2.6, 4.5, 5.9], "range": [1.8, 1.4, 1.2], "range_without_RPBE": [1.8, 1.4, 1.2]}}, "backward": {"rev-vdW-DF2_zero_point_change_to_the_top_eV": -0.04, "rev-vdW-DF2_prefactor_over_the_top_at_300_°C_per_s": "1.0e+13", "log10_rate_constant_per_s": {"rev-vdW-DF2": [8.3, 9.1, 9.8], "r²SCAN+rVV10": [8.8, 9.6, 10.1], "optB88-vdW": [7.5, 8.5, 9.2], "RPBE": [7.9, 8.9, 9.5], "range": [1.3, 1.1, 0.9], "range_without_RPBE": [1.3, 1.1, 0.9]}}}, "in_rev-vdW-DF2": {"apart": {"CuH*": "Cu to 3 Al and 2 Cu; H to 1 Al", "Cu*": "Cu to 3 Al and 2 Cu", "H*": "H to 1 Al"}, "along_the_path": {"before": {"eV_against_the_top_on_the_structures_mesh": -0.27, "parting_Cu1–H2_Å": 1.71, "bonded": "Cu to 3 Al and 2 Cu; H to 1 Cu"}, "top": {"eV_against_the_top_on_the_structures_mesh": 0.0, "parting_Cu1–H2_Å": 2.65, "bonded": "Cu to 3 Al and 2 Cu; H to 1 Cu"}, "after": {"eV_against_the_top_on_the_structures_mesh": -0.11, "parting_Cu1–H2_Å": 3.29, "bonded": "Cu to 3 Al and 2 Cu; H to 1 Al and 1 Cu"}}, "at_the_top": {"bonds_to_the_slab_Å": {"Cu1–Al(s)": [2.45, 2.47, 2.47], "Cu1–Cu(s)": [2.51, 2.53], "H2–Cu(s)": [1.55]}, "bader_charge_e": -1.04, "bader_charges_e": {"Cu1": -0.77, "H2": -0.27}, "work_function_eV": {"clean": 4.09, "with_it": 4.32}, "d_band_centre_of_the_bonded_atoms_when_clean_eV": -3.59, "largest_move_of_a_slab_atom_Å": 0.42, "wavenumbers_cm-1": "384i 130 134 145 285 1633", "structure_Å": "Cu1 0.00 0.00 1.21; H2 -1.72 -1.99 1.50; Cu(s) -0.05 -0.08 -1.32; Al(s) 1.13 1.91 0.17; Cu(s) -1.13 -1.93 0.06; Al(s) -2.17 0.46 0.13; Al(s) 1.42 -1.71 0.12"}}, "run_times": ["a search for a fragment's poses with the learned potential PET-MAD (117 atoms): 226 s on 16 vCPUs (Intel Xeon).", "a search for a step's saddles with the learned potential PET-MAD (117 atoms): 653 s on 16 vCPUs (AMD EPYC).", "rev-vdW-DF2 search for a saddle and its ends in our DFT code, with the learned potential PET-MAD choosing the steps, 2 runs (117 atoms): 1,058 to 1,261 s each on 16 vCPUs (Intel Xeon).", "rev-vdW-DF2 relaxation of a slab in our DFT code (115 atoms): 109 s on 16 vCPUs (Intel Xeon).", "rev-vdW-DF2 single point on a slab in our DFT code, with a search for lower electronic states, 3 runs (115 to 117 atoms): 61 to 879 s each on 16 vCPUs (Intel Xeon).", "r²SCAN+rVV10 single point on a slab in our DFT code, with a search for lower electronic states, 2 runs (115 to 117 atoms): 171 to 283 s each on 16 vCPUs (AMD EPYC, Intel Xeon).", "optB88-vdW single point on a slab in our DFT code, with a search for lower electronic states, 2 runs (115 to 117 atoms): 66 to 266 s each on 16 vCPUs (AMD EPYC, Intel Xeon).", "RPBE single point on a slab in our DFT code, with a search for lower electronic states, 2 runs (115 to 117 atoms): 43 to 68 s each on 16 vCPUs (AMD EPYC, Intel Xeon).", "searches for saddles and their ends with a learned potential, and not DFT (117 atoms): 18 s on one shared H100.", "rev-vdW-DF2 force constants of an adsorbate by finite differences in our DFT code (117 atoms): 462 s on 16 vCPUs (Intel Xeon)."]}